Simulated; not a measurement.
{"formula": "Y2ZrAl", "space_group": "Imm2", "property": "relaxed structure and formation energy", "method": {"name": "r²SCAN", "program": "dft", "known_error": "On alloys and other crystals with few anions or none in our tests, it missed measured formation enthalpies by 0.05 eV per atom and volumes by 1.5% on average. Its competing phases and elements may have used any of our builds. Put on one zero, their energies agreed within 0.13 meV per atom in nine of ten, but about one magnetic run in fifty ended in another state."}, "notes": ["A learned potential took the relaxation's first steps, and DFT finished it. No distortion of lower symmetry was looked for, except any that an order of spins or orbitals brings, so the crystal may be unstable against one.", "The hull is built from a list of measured and predicted phases of these elements, in the same method. Most of those were relaxed by a learned potential and then loosely by DFT, which in a few left the potential's cell as it was.", "In our tests the cohesive energies of 22 transition metals missed by 0.4 eV per atom on average, and a compound carries its elements' errors in proportion.", "The states at the Fermi level are averaged over about 0.1 eV.", "A label such as Y1 counts that element's sites, in the structure's order.", "The formation energy is relative to hcp Y (ferromagnetic in r²SCAN, unlike the real metal; the moments lower that metal by about 40 meV per Y atom), ω-Zr (lower in r²SCAN than its usual form) and fcc Al.", "Our list of phases has no other structure of this formula, so none was compared."], "values": {"formation_energy_eV_per_atom": -0.163, "energy_above_hull_meV_per_atom": 124, "cohesive_energy_eV_per_atom": 4.54, "band_gap_eV": 0.0, "states_at_fermi_level_per_eV_per_atom": 0.7, "unenhanced_sommerfeld_coefficient_mJ_per_K2_per_mol_of_atoms": 1.65, "density_g_per_cm3": 4.76, "volume_Å3_per_atom": 25.82, "magnetic_order": "none", "dimensions_of_bonding": 3, "is_polar": true, "nearest_neighbours_Å": {"Zr–Al": 2.88, "Y–Al": 3.08}, "neighbours": {"Y1": "2 Al at 3.08 Å, 4 Zr at 3.26 Å and 6 Y (2 at 3.50, 2 at 3.59 and 2 at 3.65 Å)", "Y2": "4 Al at 3.17 Å, 6 Y (2 at 3.50, 2 at 3.59 and 2 at 3.65 Å) and 4 Zr (2 at 3.55 and 2 at 3.59 Å)", "Zr": "2 Al at 2.88 Å (77° apart), 8 Y (4 at 3.26, 2 at 3.55 and 2 at 3.59 Å) and 2 Zr at 3.59 Å [distorted anticuboctahedron]", "Al": "2 Zr at 2.88 Å and 6 Y (2 at 3.08 and 4 at 3.17 Å)"}, "shortest_distances_of_other_pairs_Å": {"Al–Al": 3.59}, "lowest_mixture_of_other_formulas": [{"formula": "Zr4Al3", "space_group": "P6/mmm", "share_of_atoms": 0.438, "formation_energy_eV_per_atom": -0.512, "structure_is_from": "the Materials Project"}, {"formula": "Y", "share_of_atoms": 0.375}, {"formula": "Y2Al", "space_group": "Pnma", "share_of_atoms": 0.188, "formation_energy_eV_per_atom": -0.336, "structure_is_from": "the Materials Project"}], "energy_above_that_mixture_meV_per_atom": 124}, "structure": {"cell": {"a": 3.593, "b": 5.209, "c": 11.039}, "sites": [["Y", "2a", 0, 0, 0], ["Y", "2b", 0, 0.5, 0.2124], ["Zr", "2a", 0, 0, 0.4304], ["Al", "2b", 0, 0.5, 0.7268]], "relaxed_in": "r²SCAN", "before_relaxation": {"source": "a calculated one from the Alexandria database", "space_group": "Imm2", "cell": {"a": 3.575, "b": 5.213, "c": 11.042}, "sites": [["Y", "2a", 0, 0, 0], ["Y", "2b", 0, 0.5, 0.2139], ["Zr", "2a", 0, 0, 0.4332], ["Al", "2b", 0, 0.5, 0.7282]]}}, "notes_on_the_results": {"notes": ["No lower state came from starting with parallel or opposed spins."]}, "run_times": {"relaxation_and_ground_state": ["The learned potential PET-MAD, first guess at the structure, which DFT may not use (4 atoms): 9 s on 4 vCPUs (Intel Xeon).", "r²SCAN single point, 9 runs: from 7 s (4 atoms, 320 k-points, light settings) to 32 s (8 atoms, 160 k-points, spin-polarised, light settings) on 4 vCPUs, summing to 1.8 min.", "r²SCAN single point, 3 runs (8 atoms, spin-polarised, light settings): from 12 s (240 k-points) to 14 s (216 k-points) on 16 vCPUs, summing to 39 s.", "r²SCAN relaxation (4 atoms, 432 k-points, 5 steps): 15 s on 4 vCPUs (AMD EPYC).", "r²SCAN relaxation (4 atoms, 2,560 k-points, 4 steps): 20 s on 16 vCPUs (AMD EPYC).", "r²SCAN single point with band energies (4 atoms, 480 k-points, bands at 327 k-points): 15 s on 4 vCPUs (AMD EPYC).", "Together these used 25 vCPU-minutes."]}}